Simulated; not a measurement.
{"formula": "C3HI2NS", "space_group": "P2_1/c", "property": "band gap", "method": {"name": "HSE06, without phonons or spin–orbit coupling, but for the values that name the coupling", "program": "dft", "known_error": ""}, "notes": ["HSE06's band edges were sought on its k-mesh, at points where the ground state's bands lie at or near their edges, and where its own levels pointed to a narrower gap. So a place that symmetry doesn't fix is usually taken from those bands, and is only rough.", "The change that spin–orbit coupling makes to the gap is from HSE06 made self-consistent with it.", "Coordinates of k are in the reciprocal axes of the conventional cell."], "structure": {"cell": {"a": 7.27, "b": 13.461, "c": 7.842, "beta": 117.65}, "sites": [["C", "4e", 0.0781, 0.1723, 0.3337], ["C", "4e", 0.153, 0.0836, 0.307], ["C", "4e", 0.3662, 0.2277, 0.3409], ["H", "4e", 0.0666, 0.682, 0.1607], ["N", "4e", 0.1995, 0.2467, 0.8519], ["S", "4e", 0.3867, 0.1027, 0.3059], ["I", "4e", 0.0043, 0.5534, 0.7493], ["I", "4e", 0.4042, 0.674, 0.6364]], "relaxed_in": "r²SCAN+rVV10", "starting_structure": "a measured one from the Crystallography Open Database"}, "values": {"band_gap_eV": 3.83, "gap_type": "indirect", "valence_top_at": "near k = (0.33, 0, −0.67)", "conduction_bottom_at": "near k = (0, 0.16, 0)", "least_direct_gap_eV": 3.95, "least_direct_gap_at": "near k = (0.4, 0.16, 0.21)", "band_gap_with_spin_orbit_eV": 3.8, "least_direct_gap_with_spin_orbit_eV": 3.92}, "ground_state": {"method": "r²SCAN+rVV10", "program": "dft", "energy_above_hull_meV_per_atom": 386, "band_gap_eV": 3.07, "band_gap_with_spin_orbit_eV": 3.05, "magnetic_order": "none"}, "run_times": {"this_property": ["HSE06 single point with band energies, 2 runs (32 atoms, 10 k-points): 43 s (bands at 3 k-points) and 65 s (bands at 10 k-points) on 32 vCPUs (Intel Xeon).", "HSE06+SOC single point with band energies (32 atoms, 10 k-points, bands at 3 k-points): 4.1 min on 32 vCPUs (Intel Xeon).", "Together these used 3.1 vCPU-hours."]}}